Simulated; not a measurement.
{"material": "amorphous SiO₂/largely crystalline HfO₂ with an oxide layer of 75% Mo and 25% Ti", "family": "dipole layers between amorphous silica and largely crystalline hafnia", "design": {"dopant": "Mo", "codopant": "Ti", "share": 25}, "added_cations_1e14_per_cm2": {"Mo": 5.44, "Ti": 1.81}, "method": "Learned potentials made this structure. NEP89 quenched the two films, and PET-MAD relaxed them, and then, with every mass set to 25 u, melted the middle of the stack at 5000 K, held it at 3200 K for 4.5 ps, cooled it to 1400 K in 9 ps and then to 100 K, and relaxed it. r²SCAN at 500 eV (PAW, Γ point, dipole correction) then relaxed it for up to 12 steps, towards 0.12 eV/Å. Atoms tagged 0 stayed where the potentials put them, and those tagged 2 moved as one body. The undoped stacks' and crystalline oxides' values were calculated beforehand in the DFT code, with the same PAW files. A threshold shift is the vacuum step of a blank, which is the same stack with a layer of HfO₂, less this stack's.", "check_against_measurements": "This method missed its check: for six elements, differences between mean shifts were 0.32 V off, where 0.25 was allowed and predicting no change gives 0.44. That supports a large change's direction, and not its size. The other quantities are unchecked. No measured shift was compared for Mo. Measured with Ti alone, in other stacks: about +0.25 V for 1 nm of its oxide (Maeng et al., Applied Physics Letters 96, 082905, 2010).", "limits": "There is no silicon channel, gate metal or fixed charge, and the layer was put at the interface by hand. The potentials have no explicit long-range electrostatics. PET-MAD's energies favour large dipoles more than r²SCAN's do, so it probably exaggerates differences between layers. The slab's free faces can set its gap. The melt's height is fixed by an assumed volume for each oxide, which the added thickness mostly repeats.", "note": "This is one small glass. Its step scatters from glass to glass by 0.6 to 1.2 V, depending on the layer, so only the mean of many is a prediction. A state's shares are as the DFT code divides it among the atoms, and another division would give other shares.", "zero_of_the_shifts": "The blank only adds HfO₂ to HfO₂, which should shift nothing, yet its vacuum step lies 0.26 ± 0.05 V from that of the stack with no layer, for an unknown cause. So the zero of these shifts is unsure by about that much, and those from the blank were mostly more negative than the measured ones.", "threshold_shift_of_all_cells_V": {"mean": -0.298, "standard_error": 0.073, "cells": 119, "mean_from_the_stack_with_no_layer": -0.015}, "r2SCAN": {"vacuum_step_hafnia_less_silica_eV": -0.786, "slab_gap_eV": 2.338, "highest_filled_state_shares": {"Si": 0.0, "O": 0.95, "Hf": 0.05, "Ti": 0.0, "Mo": 0.0}, "lowest_empty_state_shares": {"Si": 0.01, "O": 0.34, "Hf": 0.02, "Ti": 0.17, "Mo": 0.46}, "threshold_shift_V": -0.632, "largest_force_left_eV_per_angstrom": 0.239, "dopants": {"Mo": {"effective_coordination_number": 3.69, "oxygen_bond_angstrom": 1.766, "share_of_its_oxygens_on_Si": 0.2, "share_of_its_oxygens_on_Hf": 0.44}, "Ti": {"effective_coordination_number": 4.32, "oxygen_bond_angstrom": 1.838, "share_of_its_oxygens_on_Si": 0.38, "share_of_its_oxygens_on_Hf": 0.25}}, "Si_O_Si_bridges": 44, "oxygens_on_one_Si": 8, "O_O_bonds": 0}, "structure_from_the_learned_potentials": {"cell_angstrom": [10.5, 10.5, 30.0], "elements": "Si O O Si Si Si Si O O Si Si O Si O O O O O O Si O O Si O O O O Si O Si O Si O O O O O O Si O O O Si O Si O Si Si O Si O Si Si O O Si O O O O O O O Si O Si O O O O O O O O O Hf Hf Hf O O O Hf O Hf O Hf O Hf Hf Hf O O O Hf O O Hf Hf O O Hf Hf O O O Hf O O Hf O O Hf O O O O O Hf Hf O O Hf O O Hf O O Hf Hf O O O O O O O O O O O Hf O O O O O O O O O O Ti O O Mo O Mo O O O Ti O Mo Mo O Mo O O Mo O O O O O", "tags": "000110000011010101110110011001011111011101001111100011011110010010101010121212222212222122112112112121211122111211212122112212222111211211211122111111111111111111111111111111", "positions_angstrom": [[0.76, 0.581, 5.723], [4.452, 4.374, 7.889], [8.65, 3.185, 6.612], [3.719, 3.474, 11.958], [9.931, 5.164, 10.217], [4.683, 7.5, 6.422], [5.706, 1.906, 5.816], [0.191, 9.733, 6.43], [2.17, 0.05, 5.07], [8.631, 1.666, 6.023], [6.148, 7.021, 10.364], [4.584, 6.952, 10.082], [9.533, 9.768, 7.572], [0.374, 4.939, 13.852], [4.379, 6.017, 5.81], [0.546, 4.365, 11.136], [1.183, 1.844, 6.648], [1.732, 0.325, 10.597], [8.855, 5.551, 11.402], [8.331, 0.956, 11.802], [5.341, 3.475, 5.551], [5.688, 10.084, 9.071], [7.711, 5.931, 12.49], [3.704, 10.429, 7.326], [3.813, 7.754, 7.778], [4.337, 10.171, 11.313], [0.007, 6.635, 9.811], [9.352, 4.511, 7.216], [2.787, 3.875, 5.912], [1.222, 5.08, 12.453], [4.206, 8.718, 5.432], [0.648, 4.945, 15.442], [10.369, 9.885, 8.925], [7.726, 7.35, 13.339], [7.362, 4.615, 17.136], [6.907, 0.494, 11.205], [7.197, 1.58, 5.273], [6.473, 8.489, 10.968], [3.243, 4.312, 8.981], [6.398, 5.952, 11.535], [8.646, 0.603, 7.265], [3.834, 3.977, 10.428], [1.56, 3.396, 6.86], [2.054, 3.38, 8.405], [3.289, 7.187, 9.177], [2.668, 4.421, 12.743], [0.922, 7.557, 10.799], [3.237, 0.802, 10.864], [2.21, 8.101, 9.951], [7.62, 7.162, 7.571], [9.89, 1.242, 5.03], [4.726, 0.668, 8.356], [5.828, 9.924, 10.682], [3.156, 1.958, 11.974], [8.622, 8.436, 7.568], [0.234, 10.27, 10.429], [7.098, 6.779, 9.068], [3.864, 1.416, 9.488], [8.065, 2.484, 12.23], [9.582, 4.357, 8.812], [0.354, 4.46, 6.581], [0.135, 8.89, 11.287], [4.675, 0.869, 5.096], [4.265, 4.461, 6.265], [9.631, 0.872, 10.857], [3.661, 10.243, 5.7], [2.55, 5.771, 9.002], [8.454, 5.859, 6.987], [1.355, 6.66, 12.082], [5.608, 1.663, 7.432], [7.546, 4.78, 13.619], [6.298, 7.531, 6.684], [2.217, 7.321, 18.768], [6.523, 1.544, 24.968], [1.089, 6.42, 15.947], [5.085, 1.543, 23.442], [8.432, 10.222, 20.923], [10.341, 5.039, 23.438], [6.198, 10.292, 23.155], [8.968, 5.037, 24.906], [3.672, 6.799, 22.963], [10.335, 1.543, 23.439], [4.875, 6.585, 19.451], [5.083, 8.544, 23.448], [3.67, 10.296, 22.96], [7.671, 10.292, 24.54], [8.93, 3.283, 22.955], [6.192, 8.261, 19.488], [7.673, 6.791, 24.54], [7.674, 3.288, 24.538], [8.774, 6.846, 16.2], [3.301, 1.379, 16.357], [3.712, 8.548, 24.92], [0.666, 1.457, 19.585], [7.55, 1.625, 21.065], [8.924, 6.793, 22.955], [3.379, 10.338, 20.781], [6.028, 1.587, 19.616], [1.271, 8.544, 24.967], [9.993, 4.994, 21.346], [2.421, 6.793, 24.544], [8.773, 3.325, 20.882], [6.206, 3.291, 23.147], [10.106, 1.678, 21.294], [6.106, 1.061, 17.37], [3.412, 3.403, 20.843], [0.957, 3.291, 23.147], [6.529, 5.039, 24.968], [0.715, 8.663, 19.654], [6.786, 10.237, 19.702], [1.859, 10.311, 19.296], [2.422, 3.291, 24.541], [9.878, 3.161, 19.06], [3.654, 6.34, 16.719], [0.95, 6.793, 23.154], [4.8, 8.664, 21.091], [0.948, 10.294, 23.154], [8.776, 6.63, 20.879], [2.418, 10.294, 24.544], [8.964, 8.543, 24.91], [7.48, 4.98, 21.103], [4.511, 10.209, 17.148], [3.714, 1.544, 24.916], [3.679, 3.29, 22.959], [6.088, 4.98, 19.672], [6.198, 6.794, 23.156], [1.277, 5.04, 24.967], [10.335, 8.544, 23.44], [5.09, 5.04, 23.443], [5.131, 8.595, 17.854], [0.605, 1.422, 17.25], [10.077, 8.491, 21.327], [8.92, 10.294, 22.953], [4.856, 4.992, 21.364], [4.809, 1.492, 21.294], [6.524, 8.542, 24.97], [2.242, 1.702, 20.899], [8.418, 2.076, 16.788], [1.271, 1.546, 24.969], [7.6, 8.334, 21.056], [3.398, 6.764, 20.811], [5.988, 6.812, 15.543], [3.717, 5.042, 24.912], [8.964, 1.538, 24.913], [0.142, 8.519, 17.492], [0.369, 1.457, 14.492], [9.982, 4.359, 16.422], [1.869, 3.871, 15.778], [2.256, 2.903, 18.558], [0.584, 9.187, 14.342], [9.842, 10.334, 19.491], [7.17, 0.716, 15.94], [4.835, 3.363, 19.37], [8.711, 10.481, 13.053], [6.305, 8.03, 14.447], [4.314, 0.4, 19.042], [2.369, 7.374, 16.955], [2.385, 5.065, 20.67], [4.959, 8.054, 13.441], [6.071, 9.727, 15.431], [6.812, 3.164, 13.346], [8.807, 10.269, 15.793], [9.049, 7.651, 17.664], [10.002, 10.479, 14.425], [2.267, 8.492, 21.008], [1.99, 2.403, 16.895], [9.965, 6.92, 19.237], [7.408, 3.266, 19.172], [8.668, 3.595, 17.537], [2.88, 9.003, 16.426], [6.775, 1.943, 14.689], [5.166, 3.436, 12.666], [7.462, 6.579, 19.102], [7.801, 8.839, 17.902]]}, "structure_after_r2SCAN": {"cell_angstrom": [10.5, 10.5, 30.0], "elements": "Si O O Si Si Si Si O O Si Si O Si O O O O O O Si O O Si O O O O Si O Si O Si O O O O O O Si O O O Si O Si O Si Si O Si O Si Si O O Si O O O O O O O Si O Si O O O O O O O O O Hf Hf Hf O O O Hf O Hf O Hf O Hf Hf Hf O O O Hf O O Hf Hf O O Hf Hf O O O Hf O O Hf O O Hf O O O O O Hf Hf O O Hf O O Hf O O Hf Hf O O O O O O O O O O O Hf O O O O O O O O O O Ti O O Mo O Mo O O O Ti O Mo Mo O Mo O O Mo O O O O O", "tags": "000110000011010101110110011001011111011101001111100011011110010010101010121212222212222122112112112121211122111211212122112212222111211211211122111111111111111111111111111111", "positions_angstrom": [[0.76, 0.581, 5.723], [4.452, 4.374, 7.889], [8.65, 3.185, 6.612], [3.816, 3.461, 11.932], [9.997, 5.124, 10.214], [4.683, 7.5, 6.422], [5.706, 1.906, 5.816], [0.191, 9.733, 6.43], [2.17, 0.05, 5.07], [8.631, 1.666, 6.023], [6.18, 7.031, 10.385], [4.618, 6.949, 10.086], [9.533, 9.768, 7.572], [0.531, 4.703, 13.819], [4.379, 6.017, 5.81], [0.666, 4.343, 11.081], [1.183, 1.844, 6.648], [1.79, 0.306, 10.558], [8.91, 5.397, 11.396], [8.356, 0.852, 11.774], [5.341, 3.475, 5.551], [5.646, 10.027, 9.041], [7.778, 5.83, 12.464], [3.704, 10.429, 7.326], [3.813, 7.754, 7.778], [4.395, 10.206, 11.339], [0.01, 6.635, 9.851], [9.352, 4.511, 7.216], [2.787, 3.875, 5.912], [1.326, 5.028, 12.425], [4.206, 8.718, 5.432], [0.971, 4.492, 15.365], [10.358, 9.868, 8.937], [7.886, 7.256, 13.278], [7.732, 4.055, 16.989], [6.962, 0.541, 11.019], [7.197, 1.58, 5.273], [6.466, 8.5, 11.017], [3.257, 4.296, 8.986], [6.469, 5.926, 11.508], [8.646, 0.603, 7.265], [3.918, 3.941, 10.393], [1.56, 3.396, 6.86], [2.054, 3.38, 8.405], [3.318, 7.175, 9.187], [2.826, 4.484, 12.684], [0.956, 7.536, 10.828], [3.273, 0.81, 10.875], [2.237, 8.081, 9.972], [7.62, 7.162, 7.571], [9.89, 1.242, 5.03], [4.726, 0.668, 8.356], [5.856, 9.935, 10.65], [3.164, 1.979, 11.966], [8.622, 8.436, 7.568], [0.287, 10.268, 10.423], [7.117, 6.814, 9.076], [3.898, 1.425, 9.497], [8.137, 2.338, 12.348], [9.582, 4.357, 8.812], [0.354, 4.46, 6.581], [0.205, 8.9, 11.319], [4.675, 0.869, 5.096], [4.265, 4.461, 6.265], [9.71, 0.87, 10.896], [3.661, 10.243, 5.7], [2.573, 5.76, 9.03], [8.454, 5.859, 6.987], [1.376, 6.621, 12.097], [5.608, 1.663, 7.432], [7.574, 4.703, 13.608], [6.298, 7.531, 6.684], [2.654, 6.837, 18.682], [6.924, 1.088, 24.888], [1.522, 5.884, 15.975], [5.486, 1.086, 23.362], [8.84, 9.76, 20.834], [10.742, 4.582, 23.358], [6.599, 9.835, 23.075], [9.369, 4.581, 24.826], [4.073, 6.342, 22.882], [10.736, 1.086, 23.359], [5.31, 6.133, 19.362], [5.484, 8.088, 23.368], [4.071, 9.84, 22.88], [8.072, 9.835, 24.46], [9.331, 2.826, 22.874], [6.618, 7.806, 19.345], [8.074, 6.334, 24.46], [8.075, 2.831, 24.458], [9.261, 6.239, 16.185], [3.639, 0.944, 16.203], [4.113, 8.092, 24.84], [1.074, 0.989, 19.462], [7.956, 1.17, 20.989], [9.325, 6.336, 22.875], [3.775, 9.875, 20.714], [6.421, 1.124, 19.563], [1.672, 8.087, 24.887], [10.396, 4.527, 21.262], [2.822, 6.336, 24.464], [9.194, 2.857, 20.798], [6.608, 2.835, 23.067], [10.527, 1.214, 21.194], [6.403, 0.686, 17.335], [3.819, 2.955, 20.778], [1.358, 2.834, 23.067], [6.93, 4.582, 24.888], [1.117, 8.192, 19.565], [7.215, 9.787, 19.59], [2.27, 9.838, 19.194], [2.824, 2.834, 24.461], [10.26, 2.658, 18.949], [4.145, 5.902, 16.571], [1.351, 6.336, 23.074], [5.204, 8.222, 20.985], [1.349, 9.837, 23.074], [9.183, 6.162, 20.803], [2.82, 9.837, 24.464], [9.365, 8.086, 24.83], [7.889, 4.508, 21.016], [4.759, 9.807, 17.105], [4.115, 1.087, 24.836], [4.08, 2.833, 22.878], [6.495, 4.519, 19.591], [6.6, 6.337, 23.076], [1.678, 4.584, 24.887], [10.736, 8.087, 23.36], [5.491, 4.584, 23.363], [5.439, 8.21, 17.8], [0.972, 0.922, 17.112], [10.475, 8.04, 21.244], [9.321, 9.837, 22.873], [5.268, 4.552, 21.283], [5.208, 1.041, 21.237], [6.925, 8.085, 24.89], [2.647, 1.268, 20.76], [8.797, 1.525, 16.651], [1.672, 1.09, 24.888], [7.996, 7.865, 20.94], [3.827, 6.315, 20.73], [6.581, 6.722, 15.739], [4.118, 4.585, 24.832], [9.365, 1.081, 24.833], [0.501, 8.054, 17.427], [0.567, 0.43, 14.254], [10.374, 3.815, 16.364], [2.152, 3.337, 15.481], [2.611, 2.5, 18.366], [0.23, 8.198, 14.137], [10.251, 9.868, 19.405], [7.311, 0.467, 15.818], [5.239, 2.912, 19.306], [8.574, 10.178, 12.866], [6.499, 7.829, 14.494], [4.695, -0.006, 19.01], [2.83, 6.882, 16.882], [2.808, 4.622, 20.58], [5.066, 7.44, 13.701], [6.065, 9.55, 15.322], [6.869, 3.06, 13.406], [8.724, 9.69, 15.515], [9.442, 7.134, 17.607], [9.925, 9.676, 14.138], [2.666, 8.024, 20.923], [2.311, 1.952, 16.728], [10.397, 6.443, 19.178], [7.82, 2.806, 19.072], [9.03, 3.049, 17.436], [3.209, 8.542, 16.331], [6.826, 1.841, 14.748], [5.263, 3.345, 12.624], [7.903, 6.085, 18.996], [8.147, 8.297, 17.762]]}, "run_times": ["melt and quench of 2 cells with the learned potential PET-MAD, 64 runs (174 atoms): 2,381 to 6,620 s each on 4 vCPUs (AMD EPYC, Intel Xeon).", "r²SCAN relaxation, 127 runs (174 atoms): 99 to 1,526 s each on 16 vCPUs (AMD EPYC, Intel Xeon).", "HSE06 single point, 4 runs (174 atoms): 614 to 946 s each on 16 vCPUs (AMD EPYC, Intel Xeon)."]}